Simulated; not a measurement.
{"formula": "SrMnN3", "space_group": "Cmcm", "property": "magnetic ground state among collinear orders", "method": {"name": "r²SCAN", "program": "dft", "known_error": "On metals of V to Ni other than oxides and halides in our tests, it told rightly whether a magnet has a net moment or is an antiferromagnet in 82 of 96, made strong magnets' net moments 14% too large on average, and gave moments to 13 of 22 that have no magnetic order. Its competing phases and elements may have used one too. Put on one zero, their energies agreed within 0.13 meV per atom in nine of ten, but about one magnetic run in fifty ended in another state."}, "notes": ["The moments are spins alone, and a site's is that within a sphere whose radius is about 0.4 of its atom's shortest bond.", "A label such as N2 counts that element's sites, in the structure's order.", "r²SCAN can give a metal moments that are too large, or that the real one lacks, and can choose the wrong order."], "caution": "Some of these results are doubtful; see the notes after them.", "values": {"magnetic_order": "antiferromagnetic", "kind_of_order_is_decided_in_this_method": true, "net_moment_μB_per_formula_unit": 0.0, "site_moments_μB": {"Mn": [1.51, -1.51], "N2": [0.08, -0.08]}, "list_of_orders": [{"order": "the ground state's order (spins opposed in all of the Mn–Mn pairs at 3.52 Å, none at 4.09 Å and all at 5.16 Å)", "energy_meV_per_magnetic_atom": -182}, {"order": "spins opposed in all of the Mn–Mn pairs at 3.52 Å, none at 4.09 Å and none at 5.16 Å", "energy_meV_per_magnetic_atom": -179}, {"order": "spins opposed in all of the Mn–Mn pairs at 3.52 Å, all at 4.09 Å and half at 5.16 Å (1.1 μB on Mn)", "energy_meV_per_magnetic_atom": -82}, {"order": "spins opposed in none of the Mn–Mn pairs at 3.52 Å, none at 4.09 Å and all at 5.16 Å (2.0 μB on Mn)", "energy_meV_per_magnetic_atom": -10.9}, {"order": "parallel spins (2.0 μB on Mn)", "energy_meV_per_magnetic_atom": 0}]}, "structure": {"cell": {"a": 4.094, "b": 11.976, "c": 5.558}, "sites": [["Sr", "4c", 0, 0.3741, 0.25], ["Mn", "4c", 0, 0.0901, 0.25], ["N", "4a", 0, 0, 0], ["N", "8g", 0.1536, 0.6857, 0.25]], "relaxed_in": "r²SCAN", "starting_structure": "a calculated one from the Alexandria database"}, "ground_state": {"method": "r²SCAN", "program": "dft", "energy_above_hull_meV_per_atom": 65}, "notes_on_the_results": {"notes": ["By their coarse meshes of k-points, the list's energies can be several meV off.", "Spins are opposed in all of the Mn–Mn pairs at 3.52 Å and in none at 4.09 Å. The spins form alternating (001) layers, 2.8 Å apart. The pairs that N bridges at over 140° are Mn–N–Mn at 3.52 Å (180°), all opposed.", "This is the lowest state found from 22 collinear starts. The list's distances and energies, per Mn, are from rougher runs with fewer k-points, on one structure close to the final one. With the two compared states relaxed and with the full k-points, this state lies 101 meV per Mn below parallel spins.", "Without a U, r²SCAN may turn an insulating nitride with moments into a metal: in our tests HSE06 opened a gap of over 0.3 eV in 12 of 40 such metals."]}}